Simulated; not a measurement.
{"material": "amorphous SiO₂", "defect": "interstitial F", "method": "These results are calculated by density functional theory, in the hybrid HSE06 unless a key names another functional. The film is modelled by 6 periodic cells, with no surface, which were chosen from 12 for a low energy, a wide gap and few dangling bonds. First the learned potential PET-MAD-S 1.6 quenched them from the melt at about 80 K/ps, with springs to keep hot anions from pairing. r²SCAN then aged each by keeping whichever of over 100 local disturbances lowered it, and r²SCAN+rVV10 relaxed it to zero stress. Plain r²SCAN then relaxed its atoms once more. Each site is a random hollow of a cell. The film only relaxes about the defect, and isn't melted or annealed with it, so an impurity that was there during growth may be bonded otherwise. The search can move the defect by a bond or more, and to another place at each charge. Our plane-wave PAW DFT code relaxed each charge at fixed volume and spin, first in r²SCAN (500 eV) from distorted starts and from the neighbouring charges' structures, and then in HSE06 (450 eV) from the best of those, at the k-point (¼, ¼, ¼), with Γ too for the band edges. Spin–orbit coupling and zero-point motion are left out. Charged cells have Kumagai and Oba's correction, and vertical levels that of Gake et al., both in our own code, with the film's dielectric constants from perturbation theory in r²SCAN, at Γ in one to three of its cells.", "known_error": "In our tests, mostly on vacancies, H and main-group guests in oxides and nitrides, a site's thermodynamic level in HSE06 moved by 0.05 eV in VASP at the same structures (root mean square), by 0.2 in a cell four times as large, and by 0.2 with 60% more starts, which moved a mean of six sites by 0.1. Most hardly moved, and a few by 1 eV or more. Those starts moved HSE06's vertical levels by 0.4 eV, and formation energies in both HSE06 and r²SCAN by 0.2, apart from two sites in Si₃N₄. Where we compared them, HSE06's gaps of such cells lay from about 1.5 eV under measured ones (SiO₂ and AlN) to about 1 over (Nb₂O₅), so whether a level near an edge is in a real film's gap isn't settled.", "check_against_measurements": "In HSE06, eleven vertical levels in amorphous oxides were 0.9 eV from measured absorption, photoemission and detrapping energies (root mean square), which misses our bar of 0.6, though an absorption also has the attraction that these leave out. The error in a change was 1.2 eV, against 2.1 for predicting none. HSE06's thermodynamic levels in two silicate glasses failed against redox potentials in melts: under 80% of pairs were in order, and changes were worse than predicting none. A melt compensates each charge and these cells don't, and the errors follow the defect's charge, by about 1 eV for each unit.", "warnings": ["Some of these results are doubtful; see the notes after them."], "definitions": "A level is the Fermi level at which two relaxed charges are equal in energy, whatever barrier lies between them. A vertical level keeps the atoms of its first charge, and has no attraction between electron and hole. Each method's edges are its own highest filled and lowest empty levels of the same cell with nothing added. They can be tail states, and they and the film's own traps can lie on the miscoordinated atoms that a fast quench leaves. U is the level at which a charge gains an electron less that at which it loses one. It is given only at sites where every carrier is on or beside the defect, so its mean needn't be the difference of the mean levels. A carrier counts as spread if under about half of it lies in a sphere of 15 atoms' volume. So small a cell can't hold a shallow, hydrogen-like state. A state with no unpaired electron is spin-restricted. Each method has its own state of each charge, which is the lowest that it found, except that one with a spread carrier has to be 0.7 eV lower to count, and one with a carrier trapped elsewhere 0.5 eV. Charges that weren't tried can be lower, as the film itself can trap further carriers. A bond is any contact within 0.45 Å of the covalent radii's sum that no third atom bridges at over 80°. Formation energies have the Fermi level at the method's own valence edge, and exchange atoms with F₂ molecules. They leave out what the glass itself gained, where undoing the defect shows a gain. An atom's spin or share is that in its Voronoi cell.", "charges_tried": ["0", "−1"], "site": "2 of 6", "place_angstrom": [11.17, 0.6, 3.31], "the_host_cells_atoms_by_number_of_bonds_in_r2scan": {"O": {"2": 72}, "Si": {"4": 36}}, "structure_before_relaxing_made_from_the_r2scan_host": {"lattice_angstrom": [[11.727, 0.015, -0.007], [0.015, 11.403, 0.171], [-0.007, 0.171, 11.573]], "positions_angstrom": {"O1": [3.82, 2.45, 1.67], "O2": [4.86, 1.62, 11.24], "O3": [5.85, 9.45, 1.54], "O4": [7.17, 10.68, 3.38], "O5": [0.85, 3.22, 7.81], "O6": [8.36, 8.76, 2.03], "O7": [6.43, 3.31, 5.99], "O8": [9.11, 4.17, 11.43], "O9": [11.18, 3.27, 10.03], "O10": [3.22, 9.47, 1.35], "O11": [8.32, 3.77, 4.19], "O12": [1.16, 5.36, 11.24], "O13": [7.91, 1.78, 7.53], "O14": [8.79, 6.46, 0.84], "O15": [11.63, 5.28, 2.88], "O16": [5.78, 6.83, 11.23], "O17": [3.09, 5.37, 9.44], "O18": [7.32, 2.04, 10.7], "O19": [3.64, 5.29, 0.4], "O20": [8.17, 5.28, 6.36], "O21": [9.35, 11.15, 6.89], "O22": [2.46, 0.52, 0.26], "O23": [4.16, 6.84, 4.23], "O24": [1.59, 3.27, 2.78], "O25": [9.71, 1.6, 11.51], "O26": [4.35, 0.02, 2.32], "O27": [10.11, 4.2, 7.78], "O28": [1.82, 3.36, 5.32], "O29": [9.74, 2.1, 5.67], "O30": [3.39, 2.97, 7.4], "O31": [10.5, 1.63, 8.13], "O32": [2.71, 7.66, 7.98], "O33": [7.91, 6.12, 9.99], "O34": [2.26, 5.29, 6.94], "O35": [10.15, 9.5, 11.03], "O36": [11.37, 3.28, 1.02], "O37": [10.45, 6.17, 10.46], "O38": [9.48, 6.71, 3.33], "O39": [6.07, 1.78, 3.05], "O40": [0.41, 8.67, 6.94], "O41": [2.91, 10.07, 10.35], "O42": [8.49, 11.21, 10.05], "O43": [2.39, 10.21, 7.74], "O44": [5.48, 5.63, 2.1], "O45": [10.49, 5.0, 5.21], "O46": [3.56, 0.79, 8.89], "O47": [9.61, 8.83, 5.98], "O48": [8.69, 1.38, 3.32], "O49": [3.83, 4.37, 3.79], "O50": [10.86, 8.05, 1.54], "O51": [5.88, 4.16, 11.47], "O52": [2.65, 8.63, 5.55], "O53": [0.72, 6.24, 8.84], "O54": [0.58, 7.9, 10.9], "O55": [0.8, 9.96, 0.5], "O56": [4.88, 9.89, 8.46], "O57": [7.2, 9.56, 7.13], "O58": [11.51, 7.32, 4.8], "O59": [6.25, 5.4, 4.52], "O60": [7.83, 11.16, 0.94], "O61": [7.63, 8.71, 10.56], "O62": [7.03, 0.81, 5.27], "O63": [10.34, 6.71, 7.13], "O64": [10.8, 2.86, 3.47], "O65": [5.33, 1.24, 7.14], "O66": [3.54, 1.84, 4.09], "O67": [5.32, 2.93, 9.14], "O68": [4.46, 9.29, 3.81], "O69": [5.12, 8.33, 6.26], "O70": [9.31, 9.15, 8.58], "O71": [6.15, 7.63, 8.66], "O72": [2.7, 3.19, 10.94], "Si73": [8.33, 0.85, 11.11], "Si74": [0.28, 6.41, 10.38], "Si75": [0.06, 3.68, 2.53], "Si76": [5.88, 2.74, 10.65], "Si77": [4.47, 9.85, 2.3], "Si78": [10.8, 6.07, 4.03], "Si79": [5.82, 8.86, 7.63], "Si80": [11.47, 8.79, 0.22], "Si81": [9.37, 1.3, 7.03], "Si82": [6.67, 1.8, 6.49], "Si83": [3.46, 10.57, 8.91], "Si84": [10.33, 3.1, 11.4], "Si85": [8.88, 9.63, 10.06], "Si86": [6.84, 7.34, 10.1], "Si87": [11.11, 3.1, 8.43], "Si88": [3.4, 1.83, 0.23], "Si89": [8.82, 9.66, 7.13], "Si90": [2.02, 8.8, 7.04], "Si91": [7.33, 9.98, 1.93], "Si92": [4.92, 5.55, 3.63], "Si93": [2.36, 10.31, 0.25], "Si94": [4.12, 8.26, 4.99], "Si95": [10.93, 7.91, 6.2], "Si96": [4.49, 1.52, 2.82], "Si97": [7.23, 0.81, 3.68], "Si98": [7.3, 4.45, 5.26], "Si99": [9.41, 2.56, 4.17], "Si100": [9.04, 5.75, 11.09], "Si101": [2.69, 3.24, 3.97], "Si102": [2.24, 6.15, 8.3], "Si103": [2.64, 4.81, 10.9], "Si104": [4.38, 2.0, 8.19], "Si105": [9.36, 7.51, 1.93], "Si106": [5.25, 5.38, 0.51], "Si107": [9.77, 5.28, 6.65], "Si108": [2.07, 3.68, 6.87], "F109": [11.17, 0.6, 3.31]}}, "gap_in_hse06_ev": 7.51, "gap_in_r2scan_ev": 6.36, "levels": [{"charges": "0/−1", "above_valence_edge_in_hse06_ev": 3.01, "below_conduction_edge_in_hse06_ev": 4.5, "above_valence_edge_in_r2scan_ev": 2.11, "notes_on_hse06": ["Here a carrier lies mainly on the film's atoms beyond the defect's first neighbours at charge 0, in a trap that the film has anyway or that the defect made."]}], "vertical_levels": [{"from_charge": "−1", "to_charge": "0", "above_valence_edge_in_hse06_ev": 0.91, "below_conduction_edge_in_hse06_ev": 6.61}], "states_in_hse06": [{"charge": "0", "unpaired_electrons": 1, "carriers": "some trapped elsewhere in the film", "lowest_of_the_charges_tried_at_fermi_levels": "below 3.01 eV", "formation_energy_in_hse06_ev": -0.29, "formation_energy_in_r2scan_ev": -0.43, "bonds_of_the_added_F": "Si at 1.58 Å", "atoms_with_most_spin": [{"atom": "O11", "spin": 0.89, "from_the_added_atom_angstrom": 4.8, "bonds": "Si at 1.66 Å"}], "other_minima": [{"uncorrected_energy_over_this_in_hse06_ev": 1.03, "unpaired_electrons": 1, "carriers": "on or beside the defect"}], "unpaired_electrons_tried_in_either_method": [1], "starts": {"HSE06": 3, "r²SCAN": 25}, "largest_force_ev_per_angstrom": 0.033, "relaxed_positions_of_atoms_that_moved_over_0.15_angstrom": {"O11": [8.23, 4.04, 4.16], "O13": [8.01, 1.9, 7.43], "O15": [11.51, 5.17, 2.89], "O20": [8.09, 5.29, 6.49], "O23": [4.1, 6.98, 4.09], "O24": [1.69, 3.38, 2.72], "O29": [9.93, 1.84, 5.63], "O45": [10.26, 4.93, 5.16], "O59": [6.12, 5.56, 4.67], "O64": [11.09, 2.62, 3.5], "O68": [4.44, 9.45, 3.89], "Si98": [7.19, 4.59, 5.34], "Si99": [10.16, 1.5, 4.08], "F109": [10.88, 0.1, 3.96]}}, {"charge": "−1", "unpaired_electrons": 0, "lowest_of_the_charges_tried_at_fermi_levels": "above 3.01 eV", "formation_energy_in_hse06_ev": 2.72, "formation_energy_in_r2scan_ev": 1.67, "correction_included_in_hse06_ev": 0.37, "bonds_of_the_added_F": "Si at 1.66 Å", "unpaired_electrons_tried_in_either_method": [0], "starts": {"HSE06": 1, "r²SCAN": 13}, "largest_force_ev_per_angstrom": 0.028, "relaxed_positions_of_atoms_that_moved_over_0.15_angstrom": {"O7": [6.16, 3.44, 6.18], "O11": [7.97, 3.65, 4.4], "O13": [8.03, 2.0, 7.3], "O15": [11.77, 5.2, 3.02], "O20": [8.08, 5.29, 6.5], "O21": [9.23, 11.23, 6.7], "O24": [1.7, 3.52, 2.71], "O29": [9.86, 2.14, 5.39], "O31": [10.56, 1.64, 7.88], "O36": [11.53, 3.17, 0.98], "O45": [10.33, 4.99, 5.25], "O48": [8.58, 1.43, 3.23], "O59": [6.2, 5.55, 4.64], "O62": [6.88, 0.96, 5.22], "O64": [10.08, 3.55, 2.98], "O65": [5.46, 1.21, 7.29], "O70": [9.34, 9.32, 8.52], "Si75": [0.01, 3.48, 2.61], "Si81": [9.44, 1.39, 6.76], "Si98": [7.12, 4.52, 5.44], "Si99": [9.23, 2.71, 4.0], "F109": [11.79, 2.01, 3.34]}}], "notes_on_the_results": {"warnings": ["HSE06 often shares a hole between two O in silica, as at five of our six sites of Al there, where spin resonance finds it on one."]}}